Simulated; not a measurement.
{"formula": "Ba2LaAg5S6", "space_group": "C2/m", "property": "dielectric response", "method": {"name": "r²SCAN perturbation theory, at 0 K", "program": "dft", "known_error": "In our tests against measurements, in r²SCAN, electronic permittivities over 5, in transition metals' compounds, were typically 16% too high (12 crystals), and static ones under 20 in those compounds were 13% off (10, mostly measured at room temperature)."}, "notes": ["The indices and the reflectance, at normal incidence, hold well below the gap and above the vibrations, and the polarisability is by Clausius and Mossotti's relation. A single permittivity is a mean over directions, and the single index and the reflectance follow from the mean electronic permittivity. The principal indices are listed lowest first, and the birefringence is their spread.", "Tensors have x along a and y in the plane of a and b, and a Born tensor is that of the atom at its site's listed position, with a row for each direction of the field. An element's sites are numbered in the structure's order.", "The listed frequencies are harmonic, at Γ and transverse, with each degenerate set given once. Stability away from Γ wasn't calculated.", "The remaining notes are on the crystal's structure and ground state.", "r²SCAN puts Cu's and Ag's filled d levels too high, so such a compound's gap is typically 0.6 to 1.1 eV too narrow, and can close."], "caution": "Some of these results are doubtful; see the notes after them.", "structure": {"cell": {"a": 14.029, "b": 4.266, "c": 11.261, "beta": 94.73}, "sites": [["Ag", "2a", 0, 0, 0], ["Ag", "4i", 0.0196, 0, 0.2533], ["Ag", "4i", 0.3562, 0, 0.0358], ["Ba", "4i", 0.2509, 0, 0.709], ["La", "2d", 0, 0.5, 0.5], ["S", "4i", 0.1322, 0, 0.4477], ["S", "4i", 0.1581, 0, 0.0996], ["S", "4i", 0.4141, 0, 0.2574]], "relaxed_in": "r²SCAN", "starting_structure": "a measured one from the Crystallography Open Database"}, "values": {"static_permittivity": 14.1, "electronic_permittivity": 6.4, "ionic_permittivity": 7.71, "refractive_index": 2.53, "principal_refractive_indices": [2.503, 2.511, 2.572], "birefringence": 0.069, "reflectance_below_the_gap": 0.188, "electronic_polarisability_Å3_per_formula_unit": 51.5, "static_permittivity_tensor": [[14.1, 0, -0.8], [0, 14.2, 0], [-0.8, 0, 14.1]], "electronic_permittivity_tensor": [[6.34, 0, 0.1], [0, 6.27, 0], [0.1, 0, 6.58]], "born_charges_e": [{"site": "Ag1", "mean": 0.73, "tensor": [[1.0, 0, 0.39], [0, 0.43, 0], [0.1, 0, 0.77]]}, {"site": "Ag2", "mean": 0.89, "tensor": [[0.91, 0, -0.12], [0, 0.96, 0], [-0.06, 0, 0.8]]}, {"site": "Ag3", "mean": 1.11, "tensor": [[0.99, 0, 0.02], [0, 1.2, 0], [0.11, 0, 1.14]]}, {"site": "Ba", "mean": 2.9, "tensor": [[3.15, 0, 0.19], [0, 2.79, 0], [0.19, 0, 2.75]]}, {"site": "La", "mean": 4.01, "tensor": [[2.83, 0, -0.02], [0, 4.44, 0], [-0.04, 0, 4.77]]}, {"site": "S1", "mean": -2.61, "tensor": [[-2.5, 0, 0.18], [0, -2.87, 0], [0.25, 0, -2.45]]}, {"site": "S2", "mean": -2.16, "tensor": [[-2.19, 0, -0.17], [0, -2.12, 0], [-0.08, 0, -2.17]]}, {"site": "S3", "mean": -2.5, "tensor": [[-2.28, 0, -0.29], [0, -2.4, 0], [-0.44, 0, -2.84]]}], "infrared_active_frequencies_cm-1": [33, 40, 66, 68, 73, 76, 83, 84, 97, 110, 115, 117, 157, 168, 173, 189, 204, 211, 232, 247, 317], "permittivity_that_each_adds": [0.15, 0.12, 0.02, 0.01, 0.14, 0.0, 0.02, 0.1, 0.47, 0.4, 0.37, 0.23, 1.73, 1.96, 0.44, 0.41, 0.32, 0.04, 0.6, 0.11, 0.07], "other_optical_frequencies_cm-1": [42, 48, 54, 58, 72, 76, 85, 91, 97, 174, 180, 189, 192, 207, 222, 239, 280, 282], "highest_polar_longitudinal_frequency_cm-1": 326}, "ground_state": {"method": "r²SCAN", "program": "dft", "energy_above_hull_meV_per_atom": 0, "magnetic_order": "none"}, "notes_on_the_results": {"notes": ["The k-mesh may be coarse for the vibrations. It wasn't refined further, since a small error in their forces would change the static permittivity by under 4%.", "Of the 7.71 that the ions add to the mean permittivity, 1.96 comes from the vibration at 168 cm⁻¹ (kinetic energy 77% S and 18% La) and 1.73 from that at 157 cm⁻¹ (73% S and 17% Ag). The lowest vibration that adds 0.1 or more is at 33 cm⁻¹ (82% Ag), and adds 0.15. The polar vibrations' mean frequency, weighted by what each adds and taken over inverse squares, is 115 cm⁻¹.", "The lowest optical vibration's kinetic energy is 82% Ag, and the highest one's 77% S and 23% Ag.", "The structure's symmetry forbids piezoelectricity."]}, "run_times": {"this_property": ["r²SCAN DFPT Γ-point phonons, permittivity and Born charges with their ground state (14 atoms, 60 k-points, 288-point k-mesh for the field's response in a reduced basis): 11 min on 16 vCPUs (AMD EPYC)."]}}